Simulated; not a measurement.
{"formula": "CaZnOS", "space_group": "P6_3mc", "property": "relaxed structure and ground state", "method": {"name": "PBE0", "program": "dft", "in_general": "The crystal is relaxed with density functional theory in a plane-wave PAW code, using PBE0, a hybrid functional with a quarter of exact exchange, with spin. DFT starts from a learned potential's guess (PET-MAD or PET-OMat) where that lies near the starting structure, and from the starting structure too where the guess goes far. A few collinear magnetic orders are tried wherever a moment survives, and the relaxation keeps the starting symmetry unless such an order lowers it. All this is at 0 K, for perfectly ordered crystals, without zero-point energy, spin–orbit coupling, a Hubbard U or long-range dispersion forces. Here r²SCAN relaxes each crystal first and searches its magnetic orders. PBE0 then relaxes it again on a coarser k-mesh, and its energy is corrected to the usual mesh by the change that r²SCAN shows between the two. In HSE06, where we tested it, that leaves an error of about 2 meV per atom in an insulator, and up to 20 in a metal. Where both functionals give a crystal no moments and a gap of over 0.15 eV, and r²SCAN shows that the coarser mesh displaces its structure, that is corrected in the same way.", "caveats": ["PBE0 is meant for wide gaps. In our tests, those that it put under 5 eV were 0.5 eV too wide on average, though ZnO's and AgCl's were a little too narrow."]}, "values": {"volume_Å3_per_atom": 17.44, "density_g_per_cm3": 3.65, "formation_energy_eV_per_atom": -2.0, "band_gap_eV": 4.66, "least_direct_gap_eV": 4.66, "magnetic_order": "none"}, "structure": {"cell": {"a": 3.758, "c": 11.412}, "sites": [["Ca", "2b", "1/3", "2/3", 0], ["Zn", "2a", 0, 0, 0.2282], ["O", "2a", 0, 0, 0.0616], ["S", "2b", "1/3", "2/3", 0.3109]], "relaxed_in": "PBE0", "starting_structure": "a calculated one from the Materials Project", "before_relaxation": {"space_group": "P6_3mc", "cell": {"a": 3.779, "c": 11.515}, "sites": [["Ca", "2b", "1/3", "2/3", 0], ["Zn", "2a", 0, 0, 0.2287], ["O", "2a", 0, 0, 0.0609], ["S", "2b", "1/3", "2/3", 0.3107]]}}, "notes_on_the_results": {"notes": ["Relaxed CaZnOS: space group P6_3mc, 8 atoms in the primitive cell, 17.44 Å³ per atom, 3.65 g/cm³", "Neighbours: Ca has 3 O at 2.28 Å and 3 S at 3.06 Å [CaO₃S₃ octahedron, angles 76 to 111°; 1 more S at 3.55 Å]. Zn has 1 O at 1.90 Å and 3 S at 2.37 Å [ZnOS₃ tetrahedron, angles 105 to 114°]. O has 1 Zn at 1.90 Å and 3 Ca at 2.28 Å. S has 3 Zn at 2.37 Å and 3 Ca at 3.06 Å. The shortest Ca–Zn distance is 3.39 Å, Ca–Ca 3.76 Å and Zn–Zn 3.76 Å.", "Formation energy: −2.000 eV per atom, from fcc Ca (space group Fm-3m), hcp Zn (space group P6_3/mmc), O₂ molecules and orthorhombic S₈ (space group Fddd).", "Magnetism: no moments.", "r²SCAN had relaxed the crystal to 17.26 Å³ per atom.", "Band gap (PBE0): 4.66 eV, direct, at Γ. On this structure r²SCAN's gap is 3.33 eV, and direct. PBE0 is meant for wide gaps. In our tests, those that it put under 5 eV were 0.5 eV too wide on average, though ZnO's and AgCl's were a little too narrow."]}, "run_times": {"this_calculation": ["r²SCAN single point, 4 runs (8 atoms): from 4 s (32 k-points) to 9 s (400 k-points) on 4 vCPUs (AMD EPYC), summing to 28 s.", "r²SCAN relaxation (8 atoms, 72 k-points, 5 steps): 8 s on 4 vCPUs (AMD EPYC).", "PBE0 relaxation (8 atoms, 32 k-points, 5 steps): 17 s on 16 vCPUs (AMD EPYC).", "r²SCAN single point with band energies, 2 runs (8 atoms, 72 k-points): 5 s (bands at 3 k-points) and 10 s (bands at 63 k-points) on 4 vCPUs (AMD EPYC).", "PBE0 single point (8 atoms, 50 k-points): 9 s on 16 vCPUs (Intel Xeon).", "Together these used 10 vCPU-minutes."]}}